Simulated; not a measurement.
{"material": "A free film of wurtzite (P6₃mc) AlN with (11-20) faces, 10 layers of cations thick, at its crystal's own lattice, with 1 × (H2O taken up) on each face of the cell", "series": ["A free film of wurtzite (P6₃mc) AlN with (11-20) faces, 10 layers of cations thick, at its crystal's own lattice, with both faces ended alike. What changes is the ending.", "A free film of a compound in the phase wurtzite (P6₃mc) with (11-20) faces, 10 layers of cations thick, at its crystal's own lattice, with 1 × (H2O taken up) on each face of the cell. What changes is the compound.", "A free film of wurtzite (P6₃mc) AlN with (11-20) faces, 10 layers of cations thick, at its crystal's own lattice, with n × (H2O taken up) on each face of the cell. What changes is the number n."], "method": "Plane-wave PAW DFT in VASP 6.6.1, with static nuclei and a 600 eV cutoff, on a neutral periodic film of Al20N20H4O2 with 14 Å of vacuum and a dipole correction. It was cut from the crystal's r²SCAN+rVV10 structure (indexed on a cell of 3.102, 3.102 and 4.970 Å at 90.0°, 90.0° and 120.0°), with a face of 4.970 × 5.372 Å at 90.0°. Energies are on a 2×3 k-mesh that is shifted off Γ. Levels are on a 4×4 one with Γ, which can miss a band's edge, and so are HSE06's energies, as differences from r²SCAN+rVV10's. One-shot HSE06 is HSE06's energy and levels on r²SCAN+rVV10's orbitals, without self-consistency. There is no vibrational energy, substrate or electrode. The learned potential PET-MAD, with an electrostatic term of ours, relaxed 453 arrangements of a face on 1 cut of the crystal, with the inside held, and then 45 whole films. It also relaxed 3 starts made from the forms that like films take at another thickness or strain, in a smaller cell or in a like compound. With steps from PET-MAD, r²SCAN+rVV10 relaxed 3 structures, and this is the lowest that keeps the phase. The others ended +0.04 and +0.07 eV from it. No larger cell was searched, and no other phase unless this film or a like one fell into it. Every atom was free, with no symmetry. The other functionals' values are single points on that structure and on its crystal's. By our own marks, a film keeps its phase if at most a twentieth of its middle layers' bonds break, as few are new, and as vectors they lie within 0.28 Å of the crystal's on average. A bond that moves by over 1.2 Å counts as broken.", "known_errors": ["r²SCAN+rVV10's adsorption energies of water, with no vibrations, against 10 heats measured on oxides' powders: 39% off on average (our mark is 25%), and 10 are too large in size; the changes between them are 59% off (mark 50%), and 26 of 33 go the right way. This missed our marks.", "r²SCAN+rVV10's adsorption energies of water and ammonia, with no vibrations, against 6 from thermal desorption off single faces of TiO2 and MgO: 24% off on average (our mark is 25%), and 5 are too large in size; the changes between them are 40% off (mark 50%), and 6 of 6 go the right way. This met our marks.", "r²SCAN+rVV10's surface energies with water, against 7 measured on powders: 62% off on average (our mark is 25%), and 0 are too large in size; the changes between them are 92% off (mark 50%), and 13 of 17 go the right way. This missed our marks.", "The crystals' ionisation energies in HSE06, one-shot or self-consistent, against 9 from photoemission on oxides and GaN: 7% off on average (our mark is 10%), and 3 are too large in size; the changes between them are 71% off (mark 50%), and 24 of 27 go the right way. This missed our marks.", "A search with twice the effort, from another seed, found a lower form, by over 0.02 J/m², in 3 of 34 films with an ending or moved ions that keep their phase. The largest gain was 0.09 J/m², or 8% of their mean surface energy.", "The records give the forms so found, but a film with no such start may have missed as much.", "With hydrogen on the faces, the levels depend on which of several nearly tied arrangements is lowest. In 33 of our first 94 watered films with several forms, those within 0.1 eV of each other differed by over 0.5 eV in the vacuum's step, and by up to 1.9 eV, or 30% of an ionisation energy.", "In PBEsol, Quantum ESPRESSO's energies for each area differ from VASP's by 1.1% on average, in 82 of our bare films.", "On average over the 39 of our bare AlN films that had both, one-shot HSE06 differs from self-consistent HSE06 by 0.2% in the energy for each area, +0.12 eV (+1.9%) in the ionisation energy and +0.01 eV (+0.3%) in the gap."], "thickness_at_the_crystal's_density_nm": 1.55, "r²SCAN+rVV10_phase": "Of the 48 bonds that its middle has as cut, it has broken 0, and it has made 0 new. As vectors they lie 0.01 Å from the crystal's. The coordination there is 4.0. So it keeps its phase.", "energies": {"about": "The film's energy over that of its crystal and the gases, for the area of its two faces, so it's their mean. The cell takes up 2 H2O, as free molecules at 0 K.", "surface_energy_J_per_m2": {"r²SCAN+rVV10": 0.909, "r²SCAN": 0.77, "PBEsol": 0.821, "LDA": 0.761, "one-shot HSE06": 0.826, "spread_as_percent_of_the_main_value": 16}, "the_compound's_usual_phase": "wurtzite (P6₃mc)", "the_film's_energy_over_that_phase's_crystal_and_the_gases_meV_per_cation": {"r²SCAN+rVV10": 151.4, "r²SCAN": 128.2, "PBEsol": 136.7, "LDA": 126.7, "one-shot HSE06": 137.6}, "coverage": "3.75 × (H2O taken up) per nm²", "energy_of_the_change_from_the_bare_film_eV": {"for": "each (H2O taken up)", "r²SCAN+rVV10": -3.057, "r²SCAN": -2.954, "PBEsol": -2.706, "LDA": -3.033, "one-shot HSE06": -2.711, "methods_agree_on_the_sign": "yes"}}, "r²SCAN+rVV10_stress": {"about": "The film's stress beyond its crystal's, as the mean of its two faces. It's positive where a face would shrink, and x is along the cell's first axis.", "surface_stress_N_per_m": {"xx": 0.31, "yy": -0.81, "xy": -0.11}}, "r²SCAN+rVV10_polarisation": {"cations'_mean_shift_against_the_anions_along_x_y_and_the_normal_A": {"in_the_crystal": [0.588, 0.0, 0.0], "in_the_film's_middle": [0.588, 0.0, 0.0]}, "about_that_shift": "The film's is the crystal's, plus the mean change in each middle cation's offset from the centre of the 5 anions that are its nearest in the unstrained crystal.", "that_shift_in_the_middle_along_the_crystal's_as_percent_of_it": 100}, "levels_eV": {"the_top's_vacuum_over_the_bottom's": {"r²SCAN+rVV10": 0.0, "r²SCAN": 0.0, "PBEsol": 0.0, "LDA": 0.0}, "about_the_edges": "Against the vacuum beside each face. The film's own edges are its last filled and first empty levels, wherever in the film they lie. The crystal's edges are those of the bulk, placed by the mean potential at the middle layers' cations, so they leave out surface states and confinement.", "the_film's_own_edges": {"r²SCAN+rVV10": {"top": {"ionisation_energy": 5.38, "electron_affinity": 2.57}, "bottom": {"ionisation_energy": 5.37, "electron_affinity": 2.57}, "gap": 2.8}, "one-shot HSE06": {"top": {"ionisation_energy": 6.09, "electron_affinity": 2.37}, "bottom": {"ionisation_energy": 6.08, "electron_affinity": 2.36}, "gap": 3.72}}, "the_crystal's_edges": {"r²SCAN+rVV10": {"top": {"ionisation_energy": 6.37, "electron_affinity": 1.45}, "bottom": {"ionisation_energy": 6.37, "electron_affinity": 1.45}, "gap": 4.92}, "one-shot HSE06": {"top": {"ionisation_energy": 6.93, "electron_affinity": 1.34}, "bottom": {"ionisation_energy": 6.93, "electron_affinity": 1.33}, "gap": 5.6}}, "change_in_the_crystal's_ionisation_energy_from_the_bare_film_as_the_faces'_mean": {"r²SCAN+rVV10": 0.15, "one-shot HSE06": 0.15, "methods_agree_on_the_sign": "yes"}}, "r²SCAN+rVV10_structure": {"about": "Coordinations are Hoppe's effective ones, with their weighted bond lengths. An anion's charge is Bader's, with its hydrogens'. A face's anions are those down to 1.2 Å under its outer layer of cations.", "space_group_within_0.05_A": "Pc", "its_cut_leaves_two_like_faces": true, "the_crystal": {"coordination": 4.0, "bond_A": 1.888, "bader_charge_e": 2.41, "anions": ["2 N on 4 cations at 1.89 Å, -2.41 e"]}, "layers_of_cations_from_the_top": {"coordination": [3.4, 4.0, 4.0, 4.0, 4.0, 4.0, 4.0, 4.0, 4.0, 3.4], "bond_A": [1.815, 1.87, 1.894, 1.887, 1.888, 1.888, 1.887, 1.894, 1.87, 1.815], "bader_charge_e": [2.4, 2.42, 2.41, 2.42, 2.42, 2.42, 2.42, 2.41, 2.42, 2.4]}, "spacings_between_them_A": [1.457, 1.569, 1.552, 1.55, 1.553, 1.55, 1.552, 1.569, 1.456], "their_changes_from_the_crystal's_percent": [-6.1, 1.2, 0.1, -0.1, 0.1, -0.1, 0.1, 1.2, -6.1], "each_face's_anions_and_any_foreign_ones_inside": {"top": ["1 N on 3 cations at 1.81 Å, -2.31 e", "1 NH2 on 1 cation at 1.79 Å, -0.81 e", "1 O on 3 cations at 1.80 Å, -1.71 e"], "bottom": ["1 N on 3 cations at 1.81 Å, -2.31 e", "1 NH2 on 1 cation at 1.79 Å, -0.80 e", "1 O on 3 cations at 1.80 Å, -1.71 e"]}, "cell_A": [[4.97, 0.0, 0.0], [0.0, 5.372, 0.0], [0.0, 0.0, 32.9]], "fractional_positions": {"H": "0.9155 0.7165 0.7871; 0.9126 0.4624 0.7585; 0.9115 0.9623 0.2415; 0.9146 0.2163 0.2129", "N": "0.9085 0.6506 0.7584; 0.8751 0.1486 0.7108; 0.8794 0.6616 0.6655; 0.3767 0.3365 0.6654; 0.8805 0.1668 0.6178; 0.3811 0.8335 0.6177; 0.8807 0.6678 0.5708; 0.3801 0.3351 0.5706; 0.3804 0.8350 0.5235; 0.8805 0.1682 0.5235; 0.8803 0.6682 0.4765; 0.3803 0.3350 0.4764; 0.3797 0.8350 0.4293; 0.8803 0.1677 0.4291; 0.3805 0.3334 0.3822; 0.8800 0.6667 0.3822; 0.3760 0.8364 0.3346; 0.8786 0.1615 0.3344; 0.8743 0.6486 0.2891; 0.9069 0.1505 0.2416", "Al": "0.9967 0.8269 0.7141; 0.5218 0.1422 0.7056; 0.9941 0.3281 0.6667; 0.5023 0.6637 0.6644; 0.9977 0.8323 0.6186; 0.4993 0.1669 0.6172; 0.9981 0.3343 0.5708; 0.4994 0.6682 0.5705; 0.9986 0.8347 0.5237; 0.4990 0.1681 0.5235; 0.4989 0.6681 0.4765; 0.9985 0.3347 0.4763; 0.4990 0.1681 0.4294; 0.9977 0.8342 0.4291; 0.4988 0.6668 0.3828; 0.9972 0.3322 0.3814; 0.5015 0.1636 0.3356; 0.9934 0.8280 0.3333; 0.5210 0.6421 0.2944; 0.9958 0.3269 0.2859", "O": "0.3618 0.8514 0.7050; 0.3610 0.3513 0.2950"}}, "run_times": ["a crystal's r²SCAN+rVV10 relaxation in VASP, with steps from PET-MAD (4 atoms): 162 s on 8 vCPUs (AMD EPYC).", "a search of the faces with the learned potential PET-MAD, 5 runs (40 to 46 atoms): 147 to 362 s each on 16 vCPUs (AMD EPYC, Intel Xeon).", "a film's r²SCAN+rVV10 relaxation in VASP, with steps from PET-MAD, 4 runs (40 to 46 atoms): 474 to 982 s each on 16 vCPUs (AMD EPYC, Intel Xeon).", "relaxations with the learned potential PET-MAD, 2 runs (46 atoms): 23 to 34 s each on 8 vCPUs (AMD EPYC, Intel Xeon).", "a film's single points in VASP, in r²SCAN+rVV10, r²SCAN, PBEsol and the LDA, with Bader's charges by critic2, 2 runs (40 to 46 atoms): 481 to 724 s each on 16 vCPUs (AMD EPYC, Intel Xeon).", "a film's one-shot HSE06 single point in VASP, after one in r²SCAN+rVV10 (46 atoms): 441 s on 32 vCPUs (AMD EPYC).", "a crystal's single points in VASP, in r²SCAN+rVV10, r²SCAN, PBEsol and the LDA, with Bader's charges by critic2, 2 runs (4 atoms): 127 to 229 s each on 8 vCPUs (AMD EPYC, Intel Xeon).", "a crystal's one-shot HSE06 single point in VASP, after one in r²SCAN+rVV10, 2 runs (4 atoms): 73 to 125 s each on 8 vCPUs (AMD EPYC, Intel Xeon).", "a film's one-shot HSE06 single point in VASP, after one in r²SCAN+rVV10 (40 atoms): 622 s on 16 vCPUs (AMD EPYC).", "a molecule's r²SCAN+rVV10 relaxation in VASP, and its single points in the other functionals (3 atoms): 457 s on 16 vCPUs (AMD EPYC)."]}